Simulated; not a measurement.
{"formula": "KCO2N5", "space_group": "P2_1/c", "property": "Bader charges", "method": {"name": "r²SCAN, with Bader's analysis of the density", "program": "our DFT code", "known_error": "In our tests on over 100 crystals, our DFT code's and VASP's mean charges of an element differed by 0.01 e in the median, and by about 0.3 e at most, in perchlorates, where our DFT code's match a calculation with all the electrons."}, "notes": ["Sites are numbered by element in the order of the structure's list, and are given only where an element's atoms differ by 0.05 e or more.", "A Bader charge is not an oxidation state: in a salt it's usually smaller, and in an alloy it also counts how the atoms share the space.", "Our own script averages the atoms' charges, and gives any maximum of the density on a bond between two like atoms of a non-metal or metalloid to those atoms.", "The remaining notes are on the crystal's structure and ground state.", "The gap in r²SCAN is typically 20 to 30% too narrow, by our tests."], "structure": {"cell": {"a": 4.799, "b": 13.284, "c": 7.979, "beta": 96.53}, "sites": [["K", "4e", 0.159, 0.1351, 0.258], ["C", "4e", 0.4502, 0.6208, 0.7862], ["O", "4e", 0.2216, 0.1338, 0.8972], ["O", "4e", 0.3549, 0.5155, 0.3287], ["N", "4e", 0.1412, 0.6355, 0.948], ["N", "4e", 0.237, 0.7272, 0.9149], ["N", "4e", 0.2749, 0.5668, 0.8679], ["N", "4e", 0.3633, 0.0771, 0.8201], ["N", "4e", 0.4332, 0.7194, 0.8122]], "relaxed_in": "r²SCAN", "starting_structure": "a measured one from the Crystallography Open Database"}, "values": {"mean_charges_e": {"K": 0.9, "C": 1.42, "O": -0.5, "N": -0.27}, "charges_of_unlike_sites_e": {"N1": -0.16, "N2": -0.14, "N3": -0.68, "N4": 0.33, "N5": -0.68}, "mean_basin_volumes_Å3": {"K": 20.9, "C": 6.4, "O": 16.7, "N": 12.9}}, "ground_state": {"method": "r²SCAN", "program": "our DFT code", "energy_above_hull_meV_per_atom": 636, "magnetic_order": "none"}, "run_times": {"this_property": ["Our DFT code, r²SCAN single point with Bader charges (36 atoms, 80 k-points): 25 s on 16 vCPUs (AMD EPYC)."]}}